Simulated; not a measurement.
{"formula": "Na2Ta4O11", "space_group": "R-3c", "property": "point defect", "of": {"defect": "Na vacancy"}, "method": {"name": "r²SCAN supercell at one k-point, searched from several starting structures in PBEsol, corrected for its size, and set against HSE06's band edges", "program": "VASP 6.6.1, with our DFT code for the band edges and the permittivity, and pydefect 0.10.1 for the correction", "known_error": "This sort of defect wasn't checked systematically, but donors' levels deeper than 0.1 eV were 0.4 eV from measured ones on average, and anion vacancies' 0.6 eV, and localised holes were up to 0.8 eV too deep; formation energies were 0.5 eV off for Schottky and Frenkel pairs, nearly all in halides, and a like calculation of neutral oxygen vacancies was 0.8 eV off."}, "notes": ["Charges from +1 to −1 were calculated, in a supercell of 102 atoms whose images lie 10.8 Å apart. There, at one mean-value k-point, away from Γ, VASP relaxed eight defect structures with PBEsol, and then, with r²SCAN, the best at each charge that the defect held. A relaxation stops, often at its first step in the second functional, once it is predicted to gain under 4 meV more in the first or 8 meV in the second, and that gain is counted. One that runs out of steps may have up to 50 meV left. The size correction (after Kumagai and Oba) uses a static permittivity of 43 to 75 by axis.", "Only the nearest neighbours are listed, so longer bonds may be left out. In such a compound of Ta, HSE06's gap may be too wide as well as too narrow, and the levels' depths err with it. The edges' error also passes into the formation energies of charged states, and of those with a shallow or localised carrier.", "The remaining notes are on the crystal's structure and ground state.", "In a wide-gap oxide of Ti, V, Nb, Ta, Mo or W, the gap in r²SCAN is typically 0 to 15% below the measured edge of absorption, by our tests.", "With spin–orbit coupling a gap in r²SCAN is usually too narrow, so it needn't be nearer the real one than the gap without."], "caution": "Some of these results are doubtful; see the notes after them.", "values": {"host_band_gap_eV": 5.01, "stable_charges": [1, 0, -1], "further_charges_may_be_stable": true, "transition_levels": [{"charges": "+1/0", "above_valence_band_eV": null, "below_conduction_band_eV": null}, {"charges": "0/-1", "above_valence_band_eV": null, "below_conduction_band_eV": null}], "formation_energy_with_fermi_level_at_valence_band_top_eV": {"+1": 1.49, "0": null, "-1": 2.82}, "formation_energy_with_fermi_level_in_mid_gap_eV": 0.31, "growth_for_these_energies": {"favours_the_defect": "most", "chemical_potentials_from_elements_at_0_K_eV": {"Na": -3.23}, "in_equilibrium_with": ["O₂ gas at 1000 K and 1 bar", "solid NaTa₃O₈ (structure by analogy)"]}, "opposite_growth": {"chemical_potentials_from_elements_at_0_K_eV": {"Na": -1.47}, "in_equilibrium_with": ["solid NaTaO₃ from the Materials Project", "solid NaTa₃O₆ from our own calculations"], "adds_to_formation_energy_eV": 1.77}, "unpaired_electrons": {"+1": 0, "0": 1, "-1": 0}}, "structure": {"cell": {"a": 6.212, "c": 36.685}, "sites": [["Na", "12c", 0, 0, 0.1655], ["Ta", "6b", 0, 0, 0], ["Ta", "18e", 0.3633, 0, 0.25], ["O", "12c", 0, 0, 0.0939], ["O", "18e", 0.752, 0, 0.25], ["O", "36f", 0.0319, 0.2775, 0.5307]], "relaxed_in": "r²SCAN", "starting_structure": "a measured one from the Crystallography Open Database"}, "ground_state": {"method": "r²SCAN", "program": "our DFT code", "energy_above_hull_meV_per_atom": 0, "magnetic_order": "none"}, "notes_on_the_results": {"notes": ["Aligned by the mean electrostatic potential, HSE06's valence-band top lies 0.71 eV below r²SCAN's, and its conduction-band bottom 0.31 eV above r²SCAN's, whose gap is 3.99 eV with the supercell's settings. These values leave out spin–orbit coupling, which narrows the ground state's gap by 0.13 eV. Unless it is said below, a deep level stays put while those edges move, so its depth changes by that edge's shift.", "The charges' crossing (+1/−1) lies 0.67 eV above the valence-band top.", "At a charge of −1, its 7 nearest O (at first 2.45 to 2.72 Å away) move about 0.1 Å outwards. At a charge of +1, one O atom nearby moves 1.0 Å, and then has 1 O at 1.49 Å. At a charge of 0 the defect has the localised hole. 73% of its orbital is on one O, with 7% on another O nearby. The first O's 2 bonds to Ta, of 1.95 Å, lengthen by between 0.15 and 0.20 Å, and its bond to Na, of 2.66 Å, shortens by 0.14 Å.", "The following capture's numbers are only for information, and aren't settled, since the energy of one of its two charges isn't. At a charge of 0 the defect can capture an electron from the conduction-band bottom, which frees 4.10 eV. The atoms then move, by 3.9 amu^½ Å in mass-weighted distance, and give 1.41 eV to phonons, so the emission peaks at 2.69 eV. Of that relaxation, 0.33 eV is the correction for the cell's size, mostly for the ions' polarisation beyond it. The motion and its forces are only those within the cell. By the forces that set off that motion, the phonons' mean energy is 53 meV, and so the Huang–Rhys factor is 26. That makes the band 0.64 eV wide at half its height in the cold, and 0.73 eV at 300 K. The two states' parabolas cross 1.3 eV up, which is the classical barrier to capture without light. Any error in HSE06's gap passes into these energies.", "With the Fermi level at the valence-band top, Ta on Na's site and a distant vacancy of Ta together cost 5.2 eV less, so there this vacancy may turn into such a pair. A hole traps itself beside it by 0.91 eV, and in the perfect crystal by 0.77 eV, so the defect hardly binds it, and the energy and levels at a charge of 0 aren't counted.", "These numbers aren't settled, and are only for information. With the Fermi level at the valence-band top, the formation energy came out at 1.91 eV at a charge of 0. A localised carrier's energy is from an orbital of the distorted cell without it, and moves with its band edge from r²SCAN to HSE06. Counted from the valence-band top, the runs put the level (+1/0) at 0.42 eV and the level (0/−1) at 0.91 eV.", "O₂ is taken as no richer than at 1000 K and 1 bar, and all else is at 0 K. With the Fermi level less than 2.19 eV below the conduction-band bottom its energy is below zero, so it would form until it had pushed the Fermi level back.", "The remaining notes are on the crystal's structure and ground state.", "The ground state's band edges weren't searched for again with spin–orbit coupling, so its gap with that may be too wide."]}, "run_times": {"this_property": ["Our DFT code, r²SCAN single point (34 atoms, 32 k-points): 26 s on 4 vCPUs (Intel Xeon).", "Our DFT code, HSE06 single point (34 atoms, 16 k-points): 34 s on 16 vCPUs (AMD EPYC).", "Our DFT code, r²SCAN single point with band energies (34 atoms, 50 k-points, bands at 4 k-points): 13 s on 4 vCPUs (AMD EPYC).", "Our DFT code, r²SCAN DFPT Γ-point phonons, permittivity and Born charges with their ground state (34 atoms, 32 k-points, further k-points of its own for the field's response): 93 s on 16 vCPUs (AMD EPYC).", "pydefect, finite-size charge corrections, 15 runs: 2 to 4 s each on 4 vCPUs, summing to 44 s.", "Its runs, timed or not, include those on the perfect crystal, and any on an element, but not those behind its hull of competing phases."]}}